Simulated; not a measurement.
{"formula": "Ba4In2O", "space_group": "P-1", "property": "relaxed structure and formation energy", "method": {"name": "r²SCAN", "program": "dft", "known_error": "On alloys and other crystals with few anions or none in our tests, it missed measured formation enthalpies by 0.05 eV per atom and volumes by 1.5% on average. Its competing phases and elements may have used any of our builds. Put on one zero, their energies agreed within 0.13 meV per atom in nine of ten, but about one magnetic run in fifty ended in another state."}, "notes": ["A learned potential took the relaxation's first steps, and DFT finished it. No distortion of lower symmetry was looked for, except any that an order of spins or orbitals brings, so the crystal may be unstable against one.", "A label such as Ba1 counts that element's sites, in the structure's order.", "The formation energy is relative to bcc Ba, tetragonal In and O₂ molecules."], "caution": "Some of these results are doubtful; see the notes after them.", "structure": {"cell": {"a": 7.775, "b": 7.996, "c": 9.498, "alpha": 76.17, "beta": 80.86, "gamma": 76.68}, "sites": [["Ba", "2i", 0.0354, 0.2272, 0.1005], ["Ba", "2i", 0.2223, 0.4415, 0.367], ["Ba", "2i", 0.3043, 0.8941, 0.4255], ["Ba", "2i", 0.4427, 0.7857, 0.9237], ["In", "2i", 0.1482, 0.1636, 0.7236], ["In", "2i", 0.3189, 0.4411, 0.75], ["O", "2i", 0.2879, 0.1816, 0.2454]], "relaxed_in": "r²SCAN", "before_relaxation": {"source": "a calculated one from the Alexandria database", "space_group": "P2_1/m", "cell": {"a": 8.562, "b": 7.699, "c": 9.192, "beta": 104.59}, "sites": [["Ba", "2e", 0.0818, 0.25, 0.3747], ["Ba", "2e", 0.5892, 0.25, 0.4357], ["Ba", "4f", 0.2759, 0.0003, 0.0705], ["In", "2e", 0.0097, 0.25, 0.7585], ["In", "2e", 0.3553, 0.25, 0.742], ["O", "2e", 0.317, 0.25, 0.2537]]}}, "values": {"formation_energy_eV_per_atom": -1.137, "energy_above_hull_meV_per_atom": 29, "cohesive_energy_eV_per_atom": 3.39, "band_gap_eV": 0.0, "states_at_fermi_level_per_eV_per_atom": 0.27, "unenhanced_sommerfeld_coefficient_mJ_per_K2_per_mol_of_atoms": 0.64, "density_g_per_cm3": 4.76, "volume_Å3_per_atom": 39.61, "magnetic_order": "antiferromagnetic", "kind_of_order_is_decided_in_this_method": true, "net_moment_μB_per_formula_unit": 0.0, "dimensions_of_bonding": 3, "is_polar": false, "nearest_neighbours_Å": {"Ba–O": 2.45, "In–In": 2.91}, "neighbours": {"Ba1": "1 O at 2.48 Å and 3 In (1 at 3.66, 1 at 3.68 and 1 at 3.72 Å)", "Ba2": "1 O at 2.53 Å and 4 In at 3.62 to 3.83 Å", "Ba3": "1 O at 2.51 Å", "Ba4": "1 O at 2.45 Å and 2 In at 3.67 and 3.73 Å", "In1": "1 In at 2.91 Å and 6 Ba at 3.62 to 3.84 Å", "In2": "1 In at 2.91 Å and 7 Ba at 3.72 to 3.94 Å", "O": "4 Ba at 2.45 to 2.53 Å [OBa₄ tetrahedron, angles 105 to 116°]"}, "shortest_distances_of_other_pairs_Å": {"Ba–Ba": 3.79}, "lowest_mixture_of_other_formulas": [{"formula": "Ba3InO", "space_group": "Pm-3m", "share_of_atoms": 0.714, "formation_energy_eV_per_atom": -1.4, "structure_is_from": "OQMD"}, {"formula": "BaIn", "space_group": "Cmcm", "share_of_atoms": 0.286, "formation_energy_eV_per_atom": -0.579, "structure_is_from": "the Materials Project"}], "energy_above_that_mixture_meV_per_atom": 29}, "notes_on_the_results": {"notes": ["The hull is built from a list of measured and predicted phases of these elements, in the same method. Most of those were relaxed by a learned potential and then loosely by DFT, which in a few left the potential's cell as it was. Unlike the crystal, the competing phases and elements weren't searched for opposed orders of spins that no one atom holds, which could lower some of them.", "The states at the Fermi level are averaged over about 0.1 eV. Its bands overlap so little that this average may be what gives it most of them, so they and the Sommerfeld coefficient are only rough.", "The crystal's relaxation began in space group P2_1/m with 14 atoms in the primitive cell, and didn't keep that symmetry.", "Another structure of this formula, one from Alexandria in space group P2_1/m, lies 24 meV per atom above the crystal.", "Each spin is spread over several atoms or lies between them. The spin density's absolute value adds up to 1.20 μB per formula unit, and the moments within atomic spheres, without their signs, to 0.12. The state that counts as parallel spins has a net moment of 1.00 μB per formula unit. DFT often gives a metal weak moments that the real one lacks, so this one's may not be real.", "Against the structure on which the magnetic orders were first compared, the lowest one's relaxation strains the crystal by up to 16.4% and shifts atoms by up to 0.80 Å.", "Any gap is under 0.05 eV, as the valence and conduction bands touch or nearly do.", "Another opposed order of its spins, which wasn't relaxed, may lie as low, and would have somewhat different moments and bands."]}, "run_times": {"relaxation_and_ground_state": ["The learned potential PET-MAD, first guess at the structure, which DFT may not use (14 atoms): 12 s on 4 vCPUs (Intel Xeon).", "r²SCAN single point, 2 runs (14 atoms): 18 s (60 k-points, light settings) and 54 s (3×3×3 k-mesh, spin-polarised) on 4 vCPUs (AMD EPYC).", "r²SCAN single point, 40 runs (spin-polarised): from 12 s (14 atoms, 60 k-points, light settings) to 6.7 min (28 atoms, 105 k-points) on 16 vCPUs, summing to 31 min.", "r²SCAN relaxation, 7 runs: from 27 s (14 atoms, 72 k-points, 6 steps) to 8.3 min (28 atoms, 105 k-points, spin-polarised, 11 steps) on 16 vCPUs, summing to 21 min.", "r²SCAN single point (14 atoms, 24 k-points, spin-polarised, light settings): 2.1 min on 16 vCPUs (Intel Xeon).", "r²SCAN single point with band energies, 3 runs (28 atoms, 105 k-points, spin-polarised): from 6.6 min (bands at 45 k-points) to 8.4 min (bands at 52 k-points) on 16 vCPUs (Intel Xeon), summing to 22 min.", "Together these used 20 vCPU-hours."]}}